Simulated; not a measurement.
{"formula": "Mg3Ir3Cu2B", "space_group": "P-62m", "property": "plasma frequency and Fermi velocity", "method": {"name": "r²SCAN", "program": "Our DFT code and BoltzTraP2 26.3.1", "known_error": "In our tests on 28 metals, its plasma frequencies missed the measured ones by 13% in the median and were mostly too high, most of all in the magnets Fe and FeSn, at 1.7 and 2.6 times the measured."}, "notes": ["BoltzTraP2 interpolated the bands from 168 irreducible k-points. The sums over the Fermi surface are at 300 K, without spin–orbit coupling. The plasma frequency is Drude's, unscreened. All electrons are taken to have one mean free path λ, which isn't calculated. Correlations that make electrons heavier are left out."], "structure": {"cell": {"a": 6.831, "c": 2.954}, "sites": [["Mg", "3f", 0.3912, 0, 0], ["Ir", "3g", 0.7568, 0, 0.5], ["Cu", "2d", "1/3", "2/3", 0.5], ["B", "1a", 0, 0, 0]], "relaxed_in": "r²SCAN", "starting_structure": "a calculated one from the Alexandria database"}, "values": {"plasma_frequency_eV": 4.11, "rms_fermi_velocity_1e5_m_per_s": 4.77, "resistivity_times_mean_free_path_1e-16_ohm_m2": 15.4, "lowest_plasma_frequency_eV": 3.58, "highest_plasma_frequency_eV": 4.99, "resistivity_times_mean_free_path_along_best_axis_1e-16_ohm_m2": 9.45, "resistivity_times_mean_free_path_along_worst_axis_1e-16_ohm_m2": 22.3}, "ground_state": {"method": "r²SCAN", "program": "our DFT code", "energy_above_hull_meV_per_atom": 54, "magnetic_order": "none"}, "repeats": [{"of": "a sum over the Fermi surface", "report": ["Fermi surface at 300 K, on the structure that our DFT code relaxed, by BoltzTraP2 on VASP's bands in r²SCAN without spin–orbit coupling.", "The plasma frequency is 3.57 eV in the ab plane and 4.99 along c, with a root mean square of 4.10. The root-mean-square velocity is 4.77 × 10⁵ m/s. On its own k-mesh and at 300 K, this sum has 0.38 states per eV and atom at the Fermi level.", "With one mean free path for all electrons, the resistivity times that path is 22.4 × 10⁻¹⁶ Ω m² in the ab plane and 9.43 along c, with a harmonic mean of 15.4.", "Each run chooses its own uniform k-mesh, which here has 2,200 points, so part of any difference from another run may be the mesh's."], "run_times": {"this_calculation": ["BoltzTraP2, band interpolation and Boltzmann transport, 2 runs (9 atoms, 7 bands): 8 s (72 irreducible k-points) and 8 s (168 irreducible k-points) on 4 vCPUs (AMD EPYC)."]}}], "notes_on_the_results": {"notes": ["The plasma frequency is 3.58 eV in the ab plane and 4.99 along c, with a root mean square of 4.11. On their own k-mesh, these sums have 0.38 states per eV and atom at the Fermi level.", "The resistivity times λ is 22.3 × 10⁻¹⁶ Ω m² in the ab plane and 9.45 along c, with a harmonic mean of 15.4."]}, "run_times": {"this_property": ["Our DFT code, r²SCAN single point with band energies, 2 runs (9 atoms, 468 k-points): 19 s (bands at 72 k-points) and 26 s (bands at 168 k-points) on 4 vCPUs (AMD EPYC).", "Our DFT code, r²SCAN single point with band energies (9 atoms, 468 k-points, bands at 320 k-points): 17 s on 16 vCPUs (AMD EPYC).", "BoltzTraP2, band interpolation and Boltzmann transport, 2 runs (9 atoms, 7 bands): 7 s (72 irreducible k-points) and 7 s (168 irreducible k-points) on 4 vCPUs (AMD EPYC).", "Together these used 8.5 vCPU-minutes."]}}